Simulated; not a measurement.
{"formula": "CuPdBr6", "space_group": "C2/m", "property": "magnetic ground state among collinear orders", "method": {"name": "r²SCAN+rVV10", "program": "dft", "known_error": "On insulators without a U in our tests, it told rightly whether a magnet has a net moment or is an antiferromagnet in 124 of 135, missed measured ordered moments by 0.4 μB on average, and gave an order to 9 of 22 that really have none. Its competing phases and elements may have used any of our builds. Put on one zero, their energies agreed within 0.13 meV per atom in nine of ten, but about one magnetic run in fifty ended in another state."}, "notes": ["The moments are spins alone, and a site's is that within a sphere whose radius is about 0.4 of its atom's shortest bond.", "A label such as Br2 counts that element's sites, in the structure's order.", "r²SCAN binds monovalent Cu in halides too weakly against divalent Cu and the metal, by 0.3 to 0.5 eV for each Cu atom in our tests against measurement. So it makes the real CuCl, CuBr and CuI unstable, and halides with less Cu too stable.", "Without a U, the gap in r²SCAN+rVV10 of a compound with moments on an open d shell can be several times too narrow."], "caution": "Some of these results are doubtful; see the notes after them.", "structure": {"cell": {"a": 6.557, "b": 10.718, "c": 6.325, "beta": 102.2}, "sites": [["Cu", "2a", 0, 0, 0], ["Pd", "2c", 0, 0, 0.5], ["Br", "4i", 0.3404, 0, 0.7703], ["Br", "8j", 0.1308, 0.1575, 0.2735]], "relaxed_in": "r²SCAN+rVV10", "starting_structure": "a calculated one from the Alexandria database"}, "values": {"magnetic_order": "antiferromagnetic", "kind_of_order_is_decided_in_this_method": true, "net_moment_μB_per_formula_unit": 0.0, "site_moments_μB": {"Cu": [0.46, -0.46], "Br2": [0.08, -0.08]}, "list_of_orders": [{"order": "the ground state's order (spins opposed in none of the Cu–Cu pairs at 6.29 Å and all at 6.33 Å)", "energy_meV_per_magnetic_atom": -24}, {"order": "spins opposed in all of the Cu–Cu pairs at 6.29 Å and none at 6.33 Å", "energy_meV_per_magnetic_atom": -22}, {"order": "spins opposed in half of the Cu–Cu pairs at 6.29 Å and all at 6.33 Å", "energy_meV_per_magnetic_atom": -13.4}, {"order": "spins opposed in half of the Cu–Cu pairs at 6.29 Å and none at 6.33 Å", "energy_meV_per_magnetic_atom": -11.2}, {"order": "parallel spins", "energy_meV_per_magnetic_atom": 0}]}, "ground_state": {"method": "r²SCAN+rVV10", "program": "dft", "energy_above_hull_meV_per_atom": 33}, "notes_on_the_results": {"notes": ["By their coarse meshes of k-points, the list's energies can be several meV off.", "The crystal's relaxation moved far from the starting structure.", "Spins are parallel out to 6.28 Å, and opposed in all of the Cu–Cu pairs at 6.32 Å and in none at 6.56 Å. The spins form alternating (001) layers, 6.2 Å apart. With its spins parallel, the net moment is 1.00 μB per formula unit, which counts the spin outside the spheres too.", "This is the lowest state found from 11 collinear starts. The list's distances and energies, per Cu, are from rougher runs with fewer k-points, on the structure relaxed from parallel spins. With the two compared states relaxed and with the full k-points, this state lies 25 meV per Cu below parallel spins. The list leaves out further states, from −2.6 up."]}}